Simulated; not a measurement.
{"formula": "MgFe2O4", "space_group": "Imma", "property": "relaxed structure and ground state", "method": {"name": "rVV10", "program": "VASP 6.6.1", "in_general": "The crystal is relaxed with density functional theory in VASP, a plane-wave PAW code, using rVV10, a nonlocal van der Waals functional, with spin. DFT starts from a learned potential's guess (PET-MAD or PET-OMat) where that lies near the starting structure, and from the starting structure too where the guess goes far. A few collinear magnetic orders are tried wherever a moment survives, and the relaxation keeps the starting symmetry unless such an order lowers it. All this is at 0 K, for perfectly ordered crystals, without zero-point energy, spin–orbit coupling or a Hubbard U. VASP gives the energies, forces and stresses, and our own optimiser moves the atoms and the cell, with the stress corrected for the finite cutoff.", "caveats": ["This functional's exchange is a GGA's, which makes a magnetic insulator's gap far too narrow, or closes it. In our test rev-vdW-DF2 gave NiCl₂ 1.0 eV, where HSE06 gave 4.2.", "The ground state's runs didn't search the filling of the open d or f shell, so a state of lower energy, perhaps with a gap, may have been missed.", "The real crystal is a cubic spinel that is mostly inverse, with Mg and Fe mixed on the octahedral sites. This is an ordered model of the wholly inverse one, in Imma, whose a and b axes lie at 45° to the cube's."]}, "notes": ["This functional's exchange is a GGA's, which makes a magnetic insulator's gap far too narrow, or closes it. In our test rev-vdW-DF2 gave NiCl₂ 1.0 eV, where HSE06 gave 4.2."], "values": {"volume_Å3_per_atom": 10.62, "density_g_per_cm3": 4.47, "formation_energy_eV_per_atom": -1.887, "band_gap_eV": 0.0, "magnetic_order": "ferrimagnetic", "net_spin_moment_μB_per_formula_unit": 0.15, "largest_atomic_spin_moment_μB": 3.35}, "structure": {"cell": {"a": 5.927, "b": 6.017, "c": 8.34}, "sites": [["Mg", "4a", 0, 0, 0], ["Fe", "4c", 0.25, 0.25, 0.25], ["Fe", "4e", 0, 0.25, 0.6216], ["O", "8h", 0, 0.0108, 0.2509], ["O", "8i", 0.2407, 0.25, 0.0144]], "relaxed_in": "rVV10", "starting_structure": "a guess, made by putting its elements into the structure of NiFe2O4 from the Materials Project", "before_relaxation": {"space_group": "Imma", "cell": {"a": 5.936, "b": 5.939, "c": 8.341}, "sites": [["Mg", "4a", 0, 0, 0], ["Fe", "4c", 0.25, 0.25, 0.25], ["Fe", "4e", 0, 0.25, 0.6225], ["O", "8h", 0, 0.0135, 0.2477], ["O", "8i", 0.2404, 0.25, 0.0084]]}}, "notes_on_the_results": {"notes": ["Relaxed MgFe₂O₄: space group Imma, 14 atoms in the primitive cell, 10.62 Å³ per atom, 4.47 g/cm³", "Neighbours: Mg has 6 O (4 at 2.08 and 2 at 2.09 Å) [MgO₆ octahedron, angles 85 to 95°]. Fe1 has 6 O (2 at 1.97 and 4 at 2.07 Å) [FeO₆ octahedron]. Fe2 has 4 O (2 at 1.90 and 2 at 1.91 Å) [FeO₄ tetrahedron]. O1 has 3 Fe (1 at 1.90 and 2 at 2.07 Å) and 1 Mg at 2.09 Å. O2 has 2 Fe at 1.91 and 1.97 Å and 2 Mg at 2.08 Å. The shortest Fe–Fe distance is 2.96 Å, Mg–Fe 2.97 Å and Mg–Mg 3.01 Å.", "Formation energy: −1.887 eV per atom, from hcp Mg (space group P6_3/mmc), ferromagnetic bcc Fe (space group Im-3m) and O₂ molecules.", "Magnetism: ferrimagnetic, with a net moment of 0.15 μB per formula unit (μ₀M = 0.023 T). Spins are parallel out to 2.96 Å, and opposed in all of the Fe1–Fe2 pairs at 3.44 Å and in all at 3.52 Å. The moments within atomic spheres, whose radii are about 0.4 of each atom's shortest bond and so grow with it, are Fe1 −3.35, Fe2 3.28, O2 0.05 μB.", "This is the lowest state found from 26 collinear starts. On one structure close to the final one, rougher runs with fewer k-points give the states these energies in meV per Fe, by the share of pairs that are opposed: this order (none of Fe1–Fe1 at 2.96 Å, all of Fe1–Fe2 at 3.44 Å, all at 3.52 Å and none of Fe2–Fe2 at 3.63 Å), −255; none of Fe1–Fe1 at 2.96 Å, none of Fe1–Fe2 at 3.44 Å, all at 3.52 Å and all of Fe2–Fe2 at 3.63 Å, −84; all of Fe1–Fe1 at 2.96 Å, half of Fe1–Fe2 at 3.44 Å, half at 3.52 Å and none of Fe2–Fe2 at 3.63 Å, −66; parallel (1.3 to 3.3 μB on Fe), 0. With each relaxed and with the full k-points, this state lies 142 meV per Fe below the state whose large Fe spins are parallel. The list leaves out further states, from −60 up.", "Band gap (rVV10): none, as the valence and conduction bands overlap, by at least 0.45 eV. The density of states at the Fermi level, averaged over about 0.1 eV, is 0.22 per eV per atom. Its spin polarisation is 5%, in favour of the minority spin. It isn't a half-metal: the minority spin has a gap of 0.54 eV, but the Fermi level lies 0.22 eV below it."]}, "run_times": {"this_calculation": ["The learned potential PET-OMat, first guess at the structure, which DFT may not use (14 atoms): 10 s on 4 vCPUs (AMD EPYC).", "VASP, rVV10 single point, 19 runs (14 atoms): from 90 s (3×3×3 k-mesh, spin-polarised, light settings) to 13 min (7×7×7 k-mesh, spin-polarised) on 16 vCPUs, summing to 84 min.", "VASP, rVV10 single point, 14 runs (28 atoms, spin-polarised): from 3.1 min (36 k-points, light settings) to 82 min (64 k-points, light settings) on 32 vCPUs, summing to 3.9 h.", "The learned potential PET-OMat, finite-difference Hessian to precondition DFT's relaxation, 6 runs: from 9 s (14 atoms) to 12 s (28 atoms) on 4 vCPUs (AMD EPYC), summing to 63 s.", "VASP, rVV10 relaxation, 5 runs (14 atoms, spin-polarised): from 22 min (4×4×4 k-mesh, 7 steps) to 36 min (5×5×5 k-mesh, 7 steps) on 16 vCPUs, summing to 2.3 h.", "VASP, rVV10 relaxation, 2 runs (28 atoms, spin-polarised): 43 min (150 k-points, 3 steps) and 95 min (72 k-points, 6 steps) on 32 vCPUs (AMD EPYC).", "VASP, rVV10 single point with band energies (14 atoms, 300 k-points, bands at 592 k-points, spin-polarised): 45 min on 16 vCPUs (Intel Xeon).", "Together these used 270 vCPU-hours."]}}